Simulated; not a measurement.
{"formula": "NpAuGa", "space_group": "P6_3/mmc", "property": "Bader charges", "method": {"name": "r²SCAN, with Bader's analysis of the density", "program": "our DFT code", "known_error": "In our tests on over 100 crystals, our DFT code's and VASP's mean charges of an element differed by 0.01 e in the median, and by about 0.3 e at most, in perchlorates, where our DFT code's match a calculation with all the electrons."}, "notes": ["A Bader charge is not an oxidation state: in a salt it's usually smaller, and in an alloy it also counts how the atoms share the space.", "Our own script averages the atoms' charges, and gives any maximum of the density on a bond between two like atoms of a non-metal or metalloid to those atoms.", "Electrons between the atoms, as in an electride, count as an atom's unless the density has a maximum there.", "The values leave out spin–orbit coupling.", "The remaining notes are on the crystal's structure and ground state.", "A partly filled 5f shell has several states in r²SCAN, and a calculation can end in one that is up to 0.1 eV per atom above the lowest, with another gap and another ranking of the magnetic orders. In our tests, r²SCAN's volumes for metals with moments on uranium, plutonium or americium ran from 6% too small to 15% too large.", "The ground state's moments on neptunium are the spins alone, without the orbital moments that spin–orbit coupling brings. The real moments on neptunium, and their order, may be quite different, and in many such metals they vanish.", "DFT can miss strong correlation in the 5f bands of neptunium, so the real states at the Fermi level may be quite different.", "r²SCAN can give a metal moments that are too large, or that the real one lacks, and can choose the wrong order."], "caution": "The crystal's structure or ground state is in some doubt; see the notes after the results.", "values": {"mean_charges_e": {"Np": 1.49, "Au": -1.35, "Ga": -0.14}, "mean_basin_volumes_Å3": {"Np": 21.5, "Au": 25.8, "Ga": 18.1}}, "structure": {"cell": {"a": 4.548, "c": 7.304}, "sites": [["Np", "2a", 0, 0, 0], ["Au", "2c", "1/3", "2/3", 0.25], ["Ga", "2d", "1/3", "2/3", 0.75]], "relaxed_in": "r²SCAN", "starting_structure": "a calculated one from the Open Quantum Materials Database"}, "ground_state": {"method": "r²SCAN", "program": "our DFT code", "energy_above_hull_meV_per_atom": 25, "magnetic_order": "antiferromagnetic"}, "notes_on_the_results": {"notes": ["The remaining notes are on the crystal's structure and ground state.", "The crystal's relaxation moved far from the starting structure.", "In its magnetic order, a distortion shifts atoms by up to 0.02 Å, which is averaged out in the structure that is given."]}, "run_times": {"this_property": ["Our DFT code, r²SCAN single point with Bader charges (12 atoms, 320 k-points, spin-polarised): 45 s on 16 vCPUs (AMD EPYC)."]}}